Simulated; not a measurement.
{"formula": "CeCuS2", "space_group": "P2_1/c", "property": "electric field gradients and quadrupole couplings", "method": {"name": "r²SCAN", "program": "dft", "known_error": "In our tests on 74 crystals, none a known magnet or with a U, 83 quadrupole couplings lay typically 10% from the measured ones, but small ones can be far off, and in four salts with nearly degenerate d orbitals Fe's Mössbauer splittings were mostly 1.6 to 3 times too large."}, "notes": ["The gradients are for atoms at rest. Vzz is the tensor's principal value of largest size. A coupling is the size of eQVzz/h, for the isotope's tabulated quadrupole moment Q (Stone, IAEA, INDC(NDS)-0833, 2021). A site's number counts its element's sites in the structure's order.", "Spin–orbit coupling is left out, which can move the gradients at and beside Ce. In our tests it moved some heavy elements' by next to nothing, and Bi's in Bi₂Se₃ by over half.", "The gradients are those of the magnetic state, whose order, uneven filling of the orbitals or slight distortion can give a site a gradient or an asymmetry that the structure's symmetry forbids. Where it makes a site's atoms differ, the largest is given. An NQR line leaves out the hyperfine field of that order, which would split it.", "The remaining notes are on the crystal's structure and ground state.", "A real form can lie above another if it is made at high pressure or temperature. DFT can also misrank two forms, as r²SCAN puts rutile above anatase, and hcp Co above bcc.", "r²SCAN leaves the 4f electron of trivalent Ce at the Fermi level, which can make an insulator a metal. A partly filled 4f shell has several states in r²SCAN, and a calculation can end in one that is up to 0.1 eV per atom above the lowest.", "Beside the open 4f shell of trivalent Ce, Eu or Yb, the gap in r²SCAN usually opens at the 4f levels, and was 4 to 8 times too narrow in our tests on five oxides.", "r²SCAN can choose the wrong magnetic order, or give one to a crystal that really has none."], "caution": "The crystal's structure or ground state is in some doubt; see the notes after the results.", "values": {"sites": {"Ce": {"Vzz_1e21_V_per_m2": null}, "Cu": {"Vzz_1e21_V_per_m2": 2.09, "asymmetry": 0.07, "Vzz_axis": "at 83° to its shortest bond (to S)", "isotope": "63Cu", "quadrupole_coupling_size_MHz": 11.1, "highest_NQR_line_MHz": 5.57}, "S1": {"Vzz_1e21_V_per_m2": 4.78, "asymmetry": 0.59, "isotope": "33S", "quadrupole_coupling_size_MHz": 8.02, "highest_NQR_line_MHz": 4.24}, "S2": {"Vzz_1e21_V_per_m2": 8.19, "asymmetry": 0.33, "isotope": "33S", "quadrupole_coupling_size_MHz": 13.7, "highest_NQR_line_MHz": 7.0}}}, "structure": {"cell": {"a": 6.567, "b": 7.232, "c": 6.875, "beta": 98.09}, "sites": [["Ce", "4e", 0.1907, 0.0533, 0.3038], ["Cu", "4e", 0.4241, 0.66, 0.4493], ["S", "4e", 0.0897, 0.7257, 0.4981], ["S", "4e", 0.4151, 0.1171, 0.7229]], "relaxed_in": "r²SCAN", "starting_structure": "a measured one from the Crystallography Open Database"}, "ground_state": {"method": "r²SCAN", "program": "dft", "energy_above_hull_meV_per_atom": 8, "magnetic_order": "ferromagnetic", "kind_of_order_is_decided_in_this_method": false}, "notes_on_the_results": {"notes": ["In 10²¹ V/m², Vzz comes out as −6.88 (asymmetry 0.46) at Ce. That isn't given as a value, since the f shell may be partly filled, and this calculation can't be relied on for which of its orbitals are filled.", "Among the atoms of Cu, Vzz lies along 2 different directions.", "By Löwdin's projections, Cu's d orbitals hold 9.78 electrons, and dxy + dx²−y² − (dxz + dyz)/2 − dz² is −0.02, with z along the axis of Vzz. These counts move charge from anions to cations, so they compare only between sites with like neighbours, and to about 0.03 electron. A positive imbalance makes Vzz more positive, but uneven p orbitals, which aren't counted, often outweigh it.", "The remaining notes are on the crystal's structure and ground state.", "The crystal lies 8 meV per atom above another structure of this formula, one from Alexandria in space group Pnma.", "The magnetic order is undecided, since the lowest states are too close to rank with confidence.", "The gap depends on the order: in r²SCAN and on the same k-points, another state, with opposed spins and no net moment, has a gap that is 0.11 eV wider."]}, "run_times": {"this_property": ["r²SCAN single point with electric field gradients (16 atoms, 150 k-points, spin-polarised): 8.3 min on 16 vCPUs (AMD EPYC).", "r²SCAN single point (16 atoms, 150 k-points, spin-polarised): 8.0 min on 16 vCPUs (AMD EPYC).", "Together these used 4.3 vCPU-hours."]}}